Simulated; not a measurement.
{"what": "Modifying a surface, as before an etch: added O, on bare NiSi(010), in the setting Pnma, whose b is the shortest axis", "coverage": "24 O atoms in the cell, which is 21.3 per nm², or 6 for each (1×1) cell of the unreconstructed face", "series": "The coverage changes, through 1, 4, 8, 12, 16, 24 and 32 in the cell.", "method": "Plane-wave PAW DFT in our DFT code, with a smooth cutoff centred on 570 eV, a shifted 3×3 mesh, a dipole correction, and Gaussian smearing of 0.2 eV, extrapolated to zero. Slabs and gases were relaxed in r²SCAN+rVV10. RPBE and rev-vdW-DF2 are single points on the r²SCAN+rVV10 structures and lattice, and of those only rev-vdW-DF2 has dispersion. The cell keeps the untreated lattice, so a modified layer can be strained. Energies have no zero-point, thermal or spin–orbit terms, and none is a barrier. Each slab's energy had a search for lower electronic states, spin-polarised ones included. Each gas is the lowest of a few shapes, in each functional's own lowest spin, which needn't be the measured ground state.", "starting_surface": "Ni₄₀Si₄₀, over 112.9 Å². The slab was cut from the bulk crystal, with 5 atomic layers. The lowest 2 are held at the bulk's places. This five-layer slab takes a (1×2) distortion of up to 0.5 Å, which is calculated and not a measured one, and an adsorbate can change it.", "search": "Basin hopping with short anneals, on the learned potentials PET-MAD-XS and PET-MAD-S (1.6), which have no spin, tried 16,271 structures, with the added atoms on the surface, in its bonds and beneath it. From the lowest, 200 more were tried on another learned potential. The lowest structures at a neighbouring coverage (after a further search) were also tried here, first on a learned potential. The surface's own atoms could move, but none was added or lost. A structure didn't count if a molecule had come off, if two like added atoms had bonded, if one lay among the held atoms, or if it stood over 6 Å above the starting top. DFT calculated 17 of them and relaxed 6, with PET-MAD-S choosing the optimiser's steps. DFT ranked them without spin, apart from the few that had a search for lower states, and then tried 16 of the others again with spin. The lowest in this cell needn't be the real surface's form, nor one that it can reach.", "known_errors": "This surface's values haven't been checked against measurements. On elemental metals, r²SCAN+rVV10 overbound 14 measured adatoms by a mean 12% of their bonds (0.41 eV), and RPBE erred by 5%. Against nine measured enthalpies of reactions among main-group gases, the bare electronic energies were off by a mean 2% (0.16 eV) in r²SCAN+rVV10, 8% in RPBE, 5% in rev-vdW-DF2 and 2% in HSE06. Against four of tungsten's fluorides, which also lack spin–orbit coupling, r²SCAN+rVV10 overbound by a mean 7% (0.9 eV). Removal energies haven't been checked against measurements, and aren't etch rates. They can jump by several eV between coverages, with how well the hole heals. Of about 1,600 whose remaining atoms another calculation also reached, a fifth were over 10% lower with the rest in its lowest known form. RPBE's removal energies can be far below the others'. In one test each on Si, TiN and HfO₂, relaxing the slabs in RPBE at its own volume raised them by 1, 5 and 19% (up to 0.65 eV), which closed under a fifth of that difference. A second search, twice as hard and from another seed, ended over 0.05 eV a cell above or below the first in 3 of 78 plain overlayers, and in 33 of 76 rebuilt layers. Those 33 differed by a median 3% of the mean reaction energy (0.04 eV), and four by over 10%. On the same structures and one k-point, VASP differed from our DFT code by a mean 0.7% in both 173 reaction energies (0.01 eV) and 100 removal energies (0.03 eV). Lower structures can still have been missed. A rebuilt layer's shift of levels depends on the structure that its search ended in, which all the methods share. In 76 such layers a second search moved it by a mean 22% (0.24 eV) in r²SCAN+rVV10, and by up to 2 eV, with a change of sign. It moved 78 plain overlayers' shifts by a mean 4%, and seven of those by 0.05 to 0.5 eV.", "lowest_structure_in_r²SCAN+rVV10": "Back bonds broken in the cell: 85. Added atoms that lie beneath a neighbour: 12. Atoms other than H, N, O, S and halogens that lie over 1.2 Å from the starting places that they best match: 10 Ni (up to 3.9 Å) and 20 Si (up to 3.1 Å; 17 lifted by over 1.5 Å, and at most 2.5). With so many moved, another matching of the atoms could give far fewer broken and new bonds. New bonds among the surface's own atoms: 27 Ni–Ni and 26 Ni–Si.", "reaction_energies_eV (negative is downhill)": [{"reaction": "1/2 O₂(g) → O(surface)", "mean_from_the_starting_surface": {"r²SCAN+rVV10": -4.03, "RPBE": -3.4, "rev-vdW-DF2": -3.83}, "methods_on_its_sign": "they agree", "mean_from_16_to_24_in_the_cell": {"r²SCAN+rVV10": -3.84, "RPBE": -3.26, "rev-vdW-DF2": -3.68}}, {"reaction": "O(g) → O(surface)", "mean_from_the_starting_surface": {"r²SCAN+rVV10": -6.86, "RPBE": -6.3, "rev-vdW-DF2": -6.91}, "methods_on_its_sign": "they agree"}, {"reaction": "H₂O(g) → O(surface) + H₂(g)", "mean_from_the_starting_surface": {"r²SCAN+rVV10": -1.55, "RPBE": -1.04, "rev-vdW-DF2": -1.41}, "methods_on_its_sign": "they agree"}], "taking_off_an_atom": {"about": "The energy to take one atom of the surface into the gas, alone or with ligands from within 5 Å. PET-MAD-S ranked up to 12 unlike atoms that have enough within that reach, mostly with only their own and the nearest others, and DFT relaxed what the easiest of those left behind. That had no further search, so each value is an upper bound on its reaction's energy in this cell. A lone atom was taken from a modified site. Bonds and moves are net changes, since a like atom can drop into the hole. Only these products were tried.", "from_this_surface": [{"leaves_as": "NiO(g)", "its_unpaired_electrons_in_r²SCAN+rVV10": 2, "energy_eV": {"r²SCAN+rVV10": 9.1, "RPBE": 7.23, "rev-vdW-DF2": 8.46}, "methods_on_the_sign": "they agree", "bonds_cut": {"Ni–Si": 4, "Ni–Ni": 2, "Si–O": 2}, "net_bonds_gained_by_the_rest": {"Ni–Si": 4, "Ni–Ni": -1, "Si–Si": 1}, "its_ligands": "It had none of its 1 ligand, and took 1 from other atoms.", "atoms_tried": 4, "largest_move_of_the_rest_Å": 1.19}, {"leaves_as": "SiO(g)", "its_unpaired_electrons_in_r²SCAN+rVV10": 0, "energy_eV": {"r²SCAN+rVV10": 7.61, "RPBE": 5.93, "rev-vdW-DF2": 6.74}, "methods_on_the_sign": "they agree", "bonds_cut": {"Ni–Si": 2, "Si–O": 2}, "net_bonds_gained_by_the_rest": {"Ni–Ni": 2, "Si–Si": 1, "Si–O": 1, "Ni–Si": -1}, "its_ligands": "It had 1 of its 1 ligand already.", "atoms_tried": 6, "largest_move_of_the_rest_Å": 1.39}], "from_the_starting_surface": [{"leaves_as": "Ni(g)", "its_unpaired_electrons_in_r²SCAN+rVV10": 2, "energy_eV": {"r²SCAN+rVV10": 5.79, "RPBE": 5.2, "rev-vdW-DF2": 5.89}, "methods_on_the_sign": "they agree", "bonds_cut": {"Ni–Si": 4}, "atoms_tried": 3, "largest_move_of_the_rest_Å": 0.39, "with_the_rest_in_its_lowest_known_form": {"about": "Another calculation reached a lower structure of the remaining atoms, by taking NiO off the surface with added O (1 in the cell). Getting there from this one may take several hops, which weren't calculated.", "energy_eV": {"r²SCAN+rVV10": 5.63, "RPBE": 5.11, "rev-vdW-DF2": 5.75}}}]}, "the_modified_layer": {"about": "All in r²SCAN+rVV10, as means over each group. For the surface's own atoms, two numbers are the values before and after the modification. Bonds are judged by distance. A back bond joins two of the starting surface's atoms, other than H and terminal groups, and counts as broken once it's 25% longer or another atom has gone into it. ICOHP (more negative for a stronger covalent bond, and not a bond energy) and the bond order ICOBI come from our DFT code's own, still provisional projection, and compare only between bonds of the same elements. Bader's charges are left out where their basins are in doubt. Löwdin's depend on the projection, and show only trends.", "added_atoms": [{"atoms": "12 O, bonded to 2 Si, with at least one of those over 0.6 Å above it", "height_over_those_Å": -0.12, "Bader_charge_e": -1.69, "Löwdin_charge_e": -0.82, "O–Si": {"length_Å": 1.631, "ICOHP_eV": -8.59, "ICOBI": 0.73}}, {"atoms": "12 O, bonded to 2 Si", "height_over_those_Å": 0.69, "Bader_charge_e": -1.67, "Löwdin_charge_e": -0.8, "O–Si": {"length_Å": 1.636, "ICOHP_eV": -8.79, "ICOBI": 0.75}}], "lowest_and_highest_added_atom_over_the_starting_top_Å": [1.17, 3.33], "mean_distance_to_the_nearest_like_added_atom_Å": {"O": 2.62}, "the_surface's_atoms": [{"atoms": "8 lifted Si, bonded to 2 O of the added atoms", "rise_Å": 2.25, "Bader_charge_e": [0.63, 2.01], "change_of_Löwdin_charge_e": 1.14, "back_bonds_an_atom": {"before": 6.5, "kept": 2.0, "broken": 4.5}, "kept_back_bonds": {"to": "Ni", "length_Å": [2.287, 2.231], "ICOHP_eV": [-1.99, -2.74], "ICOBI": [0.295, 0.419]}}, {"atoms": "8 lifted Si, bonded to 4 O of the added atoms", "rise_Å": 2.52, "Bader_charge_e": [0.29, 3.35], "change_of_Löwdin_charge_e": 2.13, "back_bonds_an_atom": {"before": 5.0, "kept": 0.0, "broken": 5.0}}], "broken_back_bonds_in_the_cell": 85}, "levels_eV": {"work_function_before_and_after": {"r²SCAN+rVV10": [4.78, 5.49], "RPBE": [4.55, 5.22], "rev-vdW-DF2": [4.87, 5.57]}, "its_change": {"r²SCAN+rVV10": 0.71, "RPBE": 0.68, "rev-vdW-DF2": 0.7}}, "other_structures": {"others_that_r²SCAN+rVV10_relaxed_to_within_0.01_to_0.2_eV_a_cell": 3}, "structure": {"about": "Relaxed in r²SCAN+rVV10, in Cartesian Å, and without its 32 deepest atoms.", "cell": [[10.179, 0.0, 0.0], [0.0, 11.095, 0.0], [0.0, 0.0, 26.0]], "added": ["O 5.04 9.31 11.95", "O 5.04 3.77 11.95", "O 9.92 6.54 11.94", "O 9.92 0.99 11.94", "O 9.89 3.75 11.94", "O 9.89 9.30 11.94", "O 5.05 0.98 11.94", "O 5.05 6.53 11.94", "O 3.16 5.17 10.68", "O 3.16 10.71 10.68", "O 1.61 2.41 10.68", "O 1.61 7.95 10.68", "O 6.76 2.38 10.50", "O 6.76 7.92 10.50", "O 8.19 10.71 10.49", "O 8.19 5.16 10.49", "O 4.16 2.38 9.92", "O 4.16 7.93 9.92", "O 0.60 5.14 9.92", "O 0.60 10.68 9.92", "O 5.65 5.12 9.79", "O 5.65 10.67 9.79", "O 9.29 2.35 9.79", "O 9.29 7.90 9.79"], "others": ["Si 4.72 10.69 11.13", "Si 4.72 5.15 11.13", "Si 0.05 2.38 11.12", "Si 0.05 7.92 11.12", "Si 5.26 2.38 11.11", "Si 5.26 7.92 11.11", "Si 9.68 10.70 11.11", "Si 9.68 5.15 11.11", "Si 2.14 5.17 9.38", "Si 2.14 10.72 9.38", "Si 2.63 2.42 9.38", "Si 2.63 7.97 9.38", "Si 7.18 5.12 9.19", "Si 7.18 10.67 9.19", "Si 7.77 2.37 9.18", "Si 7.77 7.91 9.18", "Ni 2.26 1.06 7.69", "Ni 2.26 6.61 7.69", "Ni 2.49 3.83 7.64", "Ni 2.49 9.38 7.64", "Ni 7.59 3.77 7.47", "Ni 7.59 9.31 7.47", "Ni 7.38 0.98 7.46", "Ni 7.38 6.53 7.46", "Si 9.15 10.94 6.76", "Si 9.15 5.39 6.76", "Si 3.84 10.99 6.61", "Si 3.84 5.44 6.61", "Si 1.26 2.56 6.15", "Si 1.26 8.11 6.15", "Ni 8.95 1.90 5.80", "Ni 8.95 7.45 5.80", "Ni 0.86 6.04 5.78", "Ni 0.86 0.49 5.78", "Ni 3.45 1.99 5.74", "Ni 3.45 7.54 5.74", "Ni 5.69 6.11 5.69", "Ni 5.69 0.56 5.69", "Si 6.75 2.46 5.62", "Si 6.75 8.01 5.62", "Ni 4.97 3.82 5.34", "Ni 4.97 9.36 5.34", "Ni 10.00 3.95 5.26", "Ni 10.00 9.49 5.26", "Ni 2.41 4.33 5.26", "Ni 2.41 9.87 5.26", "Ni 7.57 4.58 5.24", "Ni 7.57 10.13 5.24"]}, "run_times": ["r²SCAN+rVV10 relaxation of the starting surface in our DFT code, with other functionals' single points (80 atoms): 3,146 s on 16 vCPUs (Intel Xeon).", "r²SCAN+rVV10 relaxations of a gas in our DFT code, with other functionals' single points, 7 runs (1 to 3 atoms): 29 to 1,726 s each on 8 vCPUs (AMD EPYC).", "r²SCAN+rVV10 relaxations with the treatment undone, in our DFT code (80 atoms): 304 s on 32 vCPUs (Intel Xeon).", "r²SCAN+rVV10 relaxations of the surfaces that products leave behind, in our DFT code, with other functionals' single points, 2 runs (79 to 102 atoms): 815 to 3,758 s each on 32 vCPUs (Intel Xeon).", "basin hopping on the learned potentials PET-MAD-XS and PET-MAD-S (1.6), 3 runs (104 atoms): 1,875 to 3,519 s each on 16 vCPUs (AMD EPYC).", "random changes to structures, with no calculation: 9 s on 4 vCPUs (Intel Xeon).", "relaxations with a learned potential, and not DFT, 2 runs (104 atoms): 2 to 23 s each on one shared H100.", "r²SCAN+rVV10 relaxations of a coverage's candidates in our DFT code, with other functionals' single points, 2 runs (104 atoms): 3,172 to 6,111 s each on 32 vCPUs (Intel Xeon)."]}